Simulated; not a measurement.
{"property": "adsorption energy", "adsorbate": "MgCp2", "adsorbate_name": "bis(cyclopentadienyl)magnesium", "adsorbate_formula": "C10H10Mg", "surface": "bare monoclinic HfO₂(-111)", "series": ["Adsorption of the compounds MCp2 on bare monoclinic HfO₂(-111), changing the central atom M", "Adsorption of MgCp2 on bare oxides, changing the oxide", "Adsorption of MgCp2 on monoclinic HfO₂(-111), changing how the surface is ended"], "definition": "The energy of the slab with one adsorbate, less those of the relaxed clean slab and the free adsorbate, so that a negative one means binding. It has no zero-point, thermal or spin–orbit term.", "method": "Plane-wave PAW DFT, with a dipole correction and Gaussian smearing of 0.01 eV, extrapolated to none. r²SCAN+rVV10 relaxed the slabs at a cutoff of 570 eV with the Γ point. rev-vdW-DF2, RPBE-D3, HSE06-D3 and ωB97M-V are self-consistent single points on those structures, at 510 eV (570 for ωB97M-V). D3 is the dftd3 library's, with zero damping for RPBE and Becke–Johnson damping for HSE06. The free adsorbate is in a box, at Γ, relaxed from a conformer that the learned potential OrbMol chose. The DFT code's cutoffs are the middle of a smooth edge, and its single points have its search for lower electronic states. The slab's runs have no spin, and that with the adsorbate was tested for a magnetic state.", "slab": "The slab was cut from the bulk crystal, with 3 trilayers, of which the lowest is held. Its back is bare and relaxed. Its cell has 72 O and 36 Hf, and one adsorbate on one side, which is 0.76 per nm².", "search": "The learned potential PET-MAD with D3 and another learned potential proposed poses from 240 starts and 48 further moves. DFT took a few steps in 14 trials, and went on to relax 3. The search was for the whole molecule, and didn't look for its reactions, whose products may lie much lower. A further search with PET-MAD, from 80 more starts, let the molecule's ligands slip on its metal, and DFT's trials include its best whole poses. Starts were put in contact, so a barrier may lie between the gas and a structure here.", "known_errors": "Against 25 measured energies of small molecules on bare MgO, TiO₂ and ZnO, r²SCAN+rVV10 passed our check. It missed them by 0.12 eV on average (20% of their mean), always binding too strongly, and changes between like cases by 0.08 eV (23%). The other methods' errors in the energies were 9% in rev-vdW-DF2, 17% in RPBE-D3, 24% in HSE06-D3 and 19% in ωB97M-V. None of those adsorbates had Mg, so this case counts as unchecked. In 76 adsorptions of molecules on silicon and, less often, its oxide and nitride, mostly weak ones, the mean differences from our values corrected to CCSD(T) were 8% (0.05 eV) for r²SCAN+rVV10, 10% for rev-vdW-DF2, 12% for ωB97M-V, 15% for RPBE-D3 and 17% for HSE06-D3. In 70 random cases, two searches that were at least as thorough as this one differed by over 0.05 eV in five (by up to 1.2 eV, or about 50%), and in a sixth only one of them found a minimum with the molecule whole. So a lower structure is missed in a few per cent or more. In 25 cases, 1.3 to 2 times the area moved the energy by 0.02 eV on average (1%), and 0.19 at most. In 27 cases on nine crystalline faces, a slab half as thick again moved it by 0.01 eV on average (1%) and 0.08 at most, but on rutile TiO₂(110) the thickness moved it by up to 0.3 eV (12%).", "notes": ["A ligand has slipped or loosened, so that 3 of the molecule's 10 Mg–C bonds are still near a normal length."], "doubts": ["Some of these results are doubtful; see the notes after them."], "adsorption_energy_eV": {"r²SCAN+rVV10": -2.56, "rev-vdW-DF2": -2.11, "RPBE-D3": -1.97, "HSE06-D3": -2.77, "ωB97M-V": -2.67}, "agreement": "The 5 functionals agree on the sign. They span 0.80 eV, or 31% of r²SCAN+rVV10's value.", "in_r²SCAN+rVV10": {"geometry": {"about": "A bond here is a distance within 0.4 Å of the sum of two covalent radii, or 0.3 Å with H.", "binding": "Its Mg is bonded to 3 O of the surface; 3 of its C are each bonded to 1 Hf of the surface. Within the adsorbate 7 Mg–C bonds opened.", "bonds_to_the_surface": {"adsorbate Mg (which had bonds to 10 C) to surface O (which had bonds to 2 Hf)": {"ang": [1.92], "bond_index_ICOBI": [0.15]}, "adsorbate Mg (which had bonds to 10 C) to surface O (which had bonds to 3 Hf)": {"ang": [2.13, 2.13], "bond_index_ICOBI": [0.11, 0.09]}, "adsorbate C (which had bonds to 2 C, 1 H and 1 Mg) to surface Hf (which had bonds to 6 O)": {"ang": [2.57, 2.69, 2.81], "bond_index_ICOBI": [0.25, 0.19, 0.17]}}, "height_of_its_lowest_Mg_over_the_outermost_O_ang": 0.81, "its_most_changed_bonds_free_and_adsorbed_ang": {"Mg–C": [[2.322, 3.86], [2.322, 3.819], [2.322, 3.548], [2.322, 3.195]], "C–C": [[1.418, 1.398], [1.418, 1.399], [1.418, 1.436], [1.418, 1.402]]}, "largest_move_in_the_slab_but_for_H_ang": {"O": 0.38}, "shortest_distance_to_its_periodic_images_ang": 3.8}, "parts_of_the_energy_eV": {"straining_the_slab": 1.74, "straining_the_adsorbate": 3.37, "between_its_periodic_images_without_the_slab": 0.0, "joining_the_two_in_those_shapes": -7.67}, "rVV10's_term_within_the_whole_eV": -0.9, "bader_charges_e": {"net_on_the_adsorbate's_atoms": 0.33, "at_its_closest_bonds_before_and_after": {"surface O (which had bonds to 2 Hf)": [-1.25, -1.41], "adsorbate Mg (which had bonds to 10 C)": [1.71, 1.72], "surface O (which had bonds to 3 Hf)": [-1.39, -1.45], "adsorbate C (which had bonds to 2 C, 1 H and 1 Mg)": [-0.2, -0.23]}}, "dipole_of_the_free_adsorbate_debye": 0.0, "shift_of_the_vacuum_level_on_adsorption_eV": -0.23, "other_relaxed_structures": [{"binding": "Its Mg is bonded to 2 O of the surface; 2 of its C are each bonded to 1 Hf of the surface. Within the adsorbate 5 Mg–C bonds opened.", "closest_bonds": ["adsorbate Mg (which had bonds to 10 C) to surface O (which had bonds to 2 Hf), 1.99 Å", "adsorbate Mg (which had bonds to 10 C) to surface O (which had bonds to 3 Hf), 2.02 Å"], "energy_from_the_same_zero_eV": -2.22}], "structure": {"about": "In Å, from the slab's nearest atom, with z along the outward normal.", "cell_ang": [[11.87, 0.0, 0.0], [-4.945, 11.033, 0.0], [0.0, 0.0, 30.0]], "adsorbate": ["Mg -0.95 -1.48 0.77", "C 0.53 -2.61 2.32", "C 1.41 -3.45 1.64", "C 0.69 -4.60 1.20", "C -0.65 -4.46 1.65", "C -0.76 -3.24 2.33", "H 0.81 -1.70 2.84", "H 2.48 -3.30 1.55", "H 1.11 -5.56 0.91", "H -1.43 -5.20 1.56", "H -1.62 -2.93 2.91", "C -2.68 0.86 1.66", "C -3.99 0.86 1.16", "C -4.56 -0.42 1.39", "C -3.61 -1.19 2.10", "C -2.47 -0.41 2.28", "H -2.06 1.74 1.79", "H -4.54 1.75 0.87", "H -5.61 -0.69 1.27", "H -3.77 -2.21 2.43", "H -1.63 -0.64 2.93"], "nearest_atoms_of_the_slab": ["O 0.00 0.00 0.00", "O -2.51 -1.17 -0.64", "O -0.20 -2.51 -0.94", "O -5.63 3.69 -0.07", "O -5.76 1.17 -1.25", "O -6.55 -1.14 -1.04", "Hf 0.96 -4.29 -1.33", "O 2.96 -4.71 -0.69", "O -2.68 2.84 -0.57", "Hf -4.56 2.84 -1.51", "Hf -4.57 -0.62 -1.29", "Hf -1.58 0.96 -0.92", "O -3.39 -4.67 -0.48", "O -1.01 -4.90 -1.35", "Hf -2.20 -3.19 -1.29", "O 1.38 -6.25 -1.99", "Hf -2.23 -6.53 -0.99", "Hf 4.05 -2.81 -0.96", "Hf 1.08 -0.84 -1.53", "O 2.91 -0.91 -0.52", "O -6.30 -3.65 -0.04", "O -3.38 0.91 -2.12", "Hf 3.46 -6.69 -1.25", "O -0.26 2.53 -0.99", "Hf -7.76 0.61 -1.24", "O -0.62 0.09 -2.50", "O 2.09 -2.71 -2.14"]}}, "orbital_levels_from_the_vacuum_eV": {"about": "A thin slab's edges differ from a thick crystal's, and may be those of either face. An empty level within 1.2 eV of the vacuum is left out.", "r²SCAN+rVV10": {"clean_slab_over_the_whole_zone": {"highest_filled": -6.84, "lowest_empty": -2.36}, "free_adsorbate": {"highest_filled": -5.53}, "clean_slab_on_the_mesh": {"highest_filled": -6.86, "lowest_empty": -2.3}, "with_the_adsorbate_on_the_mesh": {"highest_filled": -5.84, "lowest_empty": -2.26, "shares_of_those_on_the_adsorbate": [0.91, 0.27]}}, "HSE06": {"clean_slab_over_the_whole_zone": {"highest_filled": -7.52, "lowest_empty": -1.91}, "free_adsorbate": {"highest_filled": -5.96}, "with_the_adsorbate_on_the_mesh": {"highest_filled": -6.23, "lowest_empty": -1.89, "shares_of_those_on_the_adsorbate": [0.92, 0.3]}}}, "notes_on_the_results": {"doubts": ["It counts as whole, but has 7 Mg–C bonds stretched by over 18%, and so has gone part of the way to a reaction."]}, "runs_below": "They are those on the slab with its adsorbate, and any that ran out of memory. The references' had like inputs, and are left out with their warnings. The first steps were stopped after six on purpose, which the DFT code can call a failure.", "run_times": ["relaxations with a learned potential, and not DFT (129 atoms): 40 s on one shared H100.", "search for poses with the learned potential PET-MAD-S 1.6.0 and D3, 2 runs (129 atoms): 1,348 to 1,679 s each on 16 vCPUs (AMD EPYC, Intel Xeon).", "r²SCAN+rVV10 first steps from several poses in the DFT code, 4 runs (129 atoms): 319 to 768 s each on 8 vCPUs (AMD EPYC).", "r²SCAN+rVV10 relaxation, 3 runs (129 atoms): 181 to 359 s each on 8 vCPUs (AMD EPYC).", "run in the DFT code that needed more memory, 3 runs: 363 to 716 s each on 8 vCPUs (AMD EPYC, Intel Xeon).", "r²SCAN+rVV10 single point, 2 runs (129 atoms): 684 to 1,004 s each on 16 vCPUs (Intel Xeon).", "rev-vdW-DF2 and RPBE single points (129 atoms): 61 s on 8 vCPUs (AMD EPYC).", "HSE06 single point (129 atoms): 1,376 s on 8 vCPUs (Intel Xeon).", "ωB97M-V single point (129 atoms): 3,812 s on 16 vCPUs (Intel Xeon)."]}